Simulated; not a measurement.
{"formula": "Ge4Se3S", "space_group": "P-1", "property": "point defect", "of": {"defect": "Se vacancy", "site": ["Se", "2i", 0.3034, 0.2988, 0.3547]}, "method": {"name": "HSE06 supercell at one k-point, with the atoms relaxed from where r²SCAN+rVV10 left them after a search in PBEsol, and corrected for its size, with r²SCAN+rVV10's changes of energy in a larger supercell of 144 atoms", "program": "VASP 6.6.1, with our DFT code for the band gap and the permittivities, and pydefect 0.10.1 for the correction", "known_error": "Seven anion vacancies' levels were 0.5 eV from measured ones on average; those tests had no larger supercell and no relaxation in the hybrid."}, "notes": ["The remaining notes are on the crystal's structure and ground state.", "The gap in r²SCAN+rVV10 is typically 20 to 30% too narrow, by our tests."], "caution": "Some of these results are doubtful; see the notes after them.", "structure": {"cell": {"a": 5.877, "b": 5.877, "c": 11.481, "alpha": 101.78, "beta": 102.24, "gamma": 100.62}, "sites": [["Ge", "2i", 0.1279, 0.2457, 0.1247], ["Ge", "2i", 0.2415, 0.6162, 0.6207], ["Ge", "2i", 0.244, 0.8698, 0.3799], ["Ge", "2i", 0.3624, 0.255, 0.8678], ["Se", "2i", 0.2074, 0.6968, 0.1511], ["Se", "2i", 0.2975, 0.8065, 0.8499], ["Se", "2i", 0.3034, 0.2988, 0.3547], ["S", "2i", 0.1889, 0.2113, 0.6501]], "relaxed_in": "r²SCAN+rVV10", "starting_structure": "an ordered model of a disordered alloy, made by putting other elements into a structure from the Materials Project or the Crystallography Open Database and relaxing it with the learned potential PET-OMat"}, "values": {"host_band_gap_eV": 1.46, "stable_charges": [2, 0, -1, -2], "further_charges_may_be_stable": true, "transition_levels": [{"charges": "+2/0", "above_valence_band_eV": 0.64, "below_conduction_band_eV": 0.83}, {"charges": "0/-1", "above_valence_band_eV": 0.88, "below_conduction_band_eV": 0.58}, {"charges": "-1/-2", "above_valence_band_eV": 0.96, "below_conduction_band_eV": 0.5}]}, "ground_state": {"method": "r²SCAN+rVV10", "program": "our DFT code", "energy_above_hull_meV_per_atom": 31, "magnetic_order": "none"}, "notes_on_the_results": {"notes": ["Charges from +2 to −2 were calculated, in a supercell of 64 atoms whose images lie 11.8 Å apart. There, at one mean-value k-point, away from Γ, VASP relaxed 28 defect structures with PBEsol, and then, with r²SCAN+rVV10, the best at each charge that the defect held. A relaxation stops, often at its first step in the second functional, once it is predicted to gain under 4 meV more in the first or 8 meV in the second, and that gain is counted. One that runs out of steps may have up to 50 meV left. The size correction (after Kumagai and Oba) uses a static permittivity of 17 to 22 by axis. Each of three sites of Se had its own search through the charges. The numbers here are for the site Se3, on which the defect costs least in r²SCAN+rVV10, to within 0.1 eV, in mid-gap.", "VASP then relaxed the perfect cell and five of the defect's structures in HSE06, on the same lattice but without dispersion forces. The perfect cell's atoms moved by up to 0.01 Å, which gained 0.02 eV, and the defect's structures were given the same moves beforehand. The valence-band top is the perfect cell's highest level, moved by r²SCAN's step from its k-point to the true top. The gap of 1.46 eV is HSE06's by our DFT code on r²SCAN's structure, plus the 0.01 eV by which relaxing widened it at the cell's k-point.", "With r²SCAN+rVV10, VASP also relaxed the states that are stable or nearly so in a larger supercell, of 144 atoms whose images lie 15.6 Å apart, and corrected them likewise. That changed their energies by −0.05 eV at +2, −0.01 eV at +1, +0.03 eV at 0, −0.05 eV at −1 and −0.10 eV at −2. HSE06 wasn't run in that cell, and its energies at those charges are given the same changes.", "As the Fermi level rises through the gap, the defect's charge goes from +2 to 0, then −1, then −2. (+2/0) lies 0.64 eV above the valence-band top and 0.83 eV below the conduction-band bottom. It takes more than one electron at once (negative U), and there the charge +1 lies 0.21 eV higher. (0/−1) lies 0.88 eV above the valence-band top and 0.58 eV below the conduction-band bottom. (−1/−2) lies 0.96 eV above the valence-band top and 0.50 eV below the conduction-band bottom.", "Counting from the valence-band top, the study from r²SCAN+rVV10's energies, in HSE06's gap of 1.45 eV on r²SCAN's structure, has (+2/0) at 0.46 eV; (0/−1) at 0.81 eV; (−1/−2) at 0.90 eV.", "At a charge of +2, its 3 nearest Ge (at first 2.54 to 2.57 Å away) move by 0.5 to 0.8 Å outwards. At a charge of 0, its 3 nearest Ge (at first 2.54 to 2.57 Å away) move by 0.3 to 0.6 Å inwards. At a charge of −1, with one unpaired electron and 44% of the atoms' spin on one Ge, one Ge atom nearby moves 2.1 Å, into the empty site, and then has 2 Ge at 2.54 to 2.64 Å and 1 Se at 2.59 Å. At a charge of −2, one Ge atom nearby moves 1.9 Å towards the site, and then has 2 Ge at 2.57 to 2.64 Å and 1 Se at 2.67 Å.", "The defect's own relaxation in HSE06 gained 0.02 eV at +2, 0.03 eV at +1, 0.01 eV at 0, 0.03 eV at −1 and 0.03 eV at −2.", "The following capture's numbers are only for information, and aren't settled, since one of its two states isn't counted as stable. At a charge of +1 the defect can capture a hole from the valence-band top, which frees 0.85 eV. The atoms then move, by 7.6 amu^½ Å in mass-weighted distance, and give 0.47 eV to phonons, so the emission peaks at 0.38 eV. Of that relaxation, 0.08 eV is the correction for the cell's size, mostly for the ions' polarisation beyond it. The motion and its forces are only those within the cell. By the forces that set off that motion, the phonons' mean energy is 14 meV, and so the Huang–Rhys factor is 33. That makes the band 0.19 eV wide at half its height in the cold, and 0.37 eV at 300 K. The two states' parabolas cross 0.08 eV up, which is the classical barrier to capture without light. Any error in HSE06's gap passes into these energies. This capture is at the level (+2/+1), 0.85 eV above the valence-band top and 0.62 eV below the conduction-band bottom. That isn't among the levels above, since the state at a charge of +1 misses being stable by 0.21 eV where it comes nearest. In that state, with one unpaired electron and 55% of the atoms' spin on one Ge, its 3 nearest Ge (at first 2.54 to 2.57 Å away) move by up to 0.7 Å outwards and 0.2 Å inwards.", "The levels on the other sites are only for information, and are from r²SCAN+rVV10's energies in the first supercell, counted from HSE06's valence-band top. On Se1 it costs 0.04 eV less in mid-gap, and has (+2/0) at 0.33 eV. On Se2 it costs 0.04 eV less in mid-gap, and has (+2/0) at 0.33 eV. Another site is within 0.1 eV of the cheapest somewhere in the gap, and its acceptor level may differ from the reported site's by over 0.25 eV, so the real crystal may have both sites' levels.", "At a charge of −1 it has in effect become Ge on Se's site beside a vacancy of Ge. No barrier to that change was calculated, so a plain vacancy may persist, with other levels. Only the nearest neighbours are listed, so longer bonds may be left out. An element's sites are numbered in the order in which the structure lists them.", "The charge −1 is stable by only 0.04 eV, which is within this method's error, so it may not be stable at all."]}, "run_times": {"this_property": ["Our DFT code, r²SCAN single point (16 atoms, 32 k-points): 13 s on 4 vCPUs (AMD EPYC).", "Our DFT code, r²SCAN single point (16 atoms, 140 k-points): 18 s on 16 vCPUs (AMD EPYC).", "Our DFT code, r²SCAN single point with band energies, 3 runs (16 atoms): from 8 s (60 k-points, bands at 4 k-points) to 20 s (32 k-points, bands at 133 k-points) on 16 vCPUs (AMD EPYC), summing to 41 s.", "Our DFT code, r²SCAN single point with band energies (16 atoms, 32 k-points, bands at 15 k-points): 17 s on 4 vCPUs (AMD EPYC).", "Our DFT code, HSE06 single point with band energies (16 atoms, 60 k-points, bands at 9 k-points): 6.8 min on 32 vCPUs (AMD EPYC).", "Our DFT code, r²SCAN DFPT Γ-point phonons, permittivity and Born charges with their ground state (16 atoms, 84 k-points, 216-point k-mesh for the density and further k-points of its own for the field's response): 7.6 min on 16 vCPUs (AMD EPYC).", "pydefect, finite-size charge corrections, 36 runs: 2 to 4 s each on 4 vCPUs, summing to 89 s.", "Its runs, timed or not, include those on the perfect crystal, and the semilocal search for the defect's structures."]}}